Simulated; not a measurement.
{"formula": "Na8BaSr3", "space_group": "P3m1", "property": "relaxed structure and formation energy", "method": {"name": "r²SCAN", "program": "dft", "known_error": "On alloys and other crystals with few anions or none in our tests, it missed measured formation enthalpies by 0.05 eV per atom and volumes by 1.5% on average. Its competing phases and elements may have used any of our builds. Put on one zero, their energies agreed within 0.13 meV per atom in nine of ten, but about one magnetic run in fifty ended in another state."}, "notes": ["A learned potential took the relaxation's first steps, and DFT finished it. No distortion of lower symmetry was looked for, except any that an order of spins or orbitals brings, so the crystal may be unstable against one.", "The hull is built from a list of measured and predicted phases of these elements, in the same method. Most of those were relaxed by a learned potential and then loosely by DFT, which in a few left the potential's cell as it was.", "The states at the Fermi level are averaged over about 0.1 eV.", "A label such as Na1 counts that element's sites, in the structure's order.", "The formation energy is relative to bcc Na, bcc Ba and fcc Sr (ferromagnetic in r²SCAN, unlike the real metal; the moments lower that metal by about 8 meV per Sr atom).", "Our list of phases has no other structure of this formula, so none was compared."], "values": {"formation_energy_eV_per_atom": -0.008, "energy_above_hull_meV_per_atom": 1, "cohesive_energy_eV_per_atom": 1.34, "band_gap_eV": 0.0, "states_at_fermi_level_per_eV_per_atom": 0.72, "unenhanced_sommerfeld_coefficient_mJ_per_K2_per_mol_of_atoms": 1.7, "density_g_per_cm3": 1.82, "volume_Å3_per_atom": 44.42, "magnetic_order": "none", "dimensions_of_bonding": 3, "is_polar": true, "nearest_neighbours_Å": {"Na–Na": 3.53, "Na–Sr": 4.14, "Na–Ba": 4.25}, "neighbours": {"Na1": "6 Na (3 at 3.59 and 3 at 3.61 Å) and 6 Sr (3 at 4.23 and 3 at 4.24 Å) [icosahedron]", "Na2": "6 Na (3 at 3.64 and 3 at 3.68 Å), 3 Ba at 4.25 Å and 3 Sr at 4.25 Å [icosahedron]", "Na3": "6 Na at 3.56 to 3.67 Å, 5 Sr (1 at 4.14 and 4 at 4.22 Å) and 1 Ba at 4.25 Å [icosahedron]", "Na4": "6 Na at 3.53 to 3.70 Å, 4 Sr (1 at 4.17, 2 at 4.24 and 1 at 4.29 Å) and 2 Ba at 4.25 Å [icosahedron]", "Ba": "12 Na at 4.25 Å and 4 Sr (1 at 4.44 and 3 at 4.45 Å)", "Sr1": "12 Na (3 at 4.14, 3 at 4.23 and 6 at 4.24 Å), 3 Sr at 4.41 Å and 1 Ba at 4.44 Å", "Sr2": "12 Na (3 at 4.17, 6 at 4.22 and 3 at 4.24 Å) and 4 Sr (1 at 4.35 and 3 at 4.41 Å)", "Sr3": "12 Na (6 at 4.22, 3 at 4.25 and 3 at 4.29 Å), 1 Sr at 4.35 Å and 3 Ba at 4.45 Å"}, "lowest_mixture_of_other_formulas": [{"formula": "Na2Sr", "space_group": "P6_3/mmc", "share_of_atoms": 0.75, "formation_energy_eV_per_atom": -0.005, "structure_is_by_analogy": true}, {"formula": "Na2Ba", "space_group": "P6_3/mmc", "share_of_atoms": 0.25, "formation_energy_eV_per_atom": -0.022, "structure_is_from": "the Materials Project"}], "energy_above_that_mixture_meV_per_atom": 1}, "structure": {"cell": {"a": 7.234, "c": 11.762}, "sites": [["Na", "1a", 0, 0, 0], ["Na", "1a", 0, 0, 0.4999], ["Na", "3d", 0.1693, 0.8307, 0.2483], ["Na", "3d", 0.8295, 0.1705, 0.7542], ["Ba", "1b", "1/3", "2/3", 0.5647], ["Sr", "1b", "1/3", "2/3", 0.9424], ["Sr", "1c", "2/3", "1/3", 0.0638], ["Sr", "1c", "2/3", "1/3", 0.4336]], "relaxed_in": "r²SCAN", "before_relaxation": {"source": "a calculated one from the Alexandria database", "space_group": "P3m1", "cell": {"a": 7.181, "c": 11.648}, "sites": [["Na", "1a", 0, 0, 0], ["Na", "1a", 0, 0, 0.4987], ["Na", "3d", 0.17, 0.83, 0.2479], ["Na", "3d", 0.8292, 0.1708, 0.7536], ["Ba", "1b", "1/3", "2/3", 0.564], ["Sr", "1b", "1/3", "2/3", 0.9413], ["Sr", "1c", "2/3", "1/3", 0.0635], ["Sr", "1c", "2/3", "1/3", 0.4339]]}}, "notes_on_the_results": {"notes": ["The relaxed crystal is itself among the listed phases, one from Alexandria.", "No moments survive from a start with parallel spins."]}, "run_times": {"relaxation_and_ground_state": ["The learned potential PET-MAD, first guess at the structure, which DFT may not use (12 atoms): 10 s on 4 vCPUs (AMD EPYC).", "r²SCAN single point, 3 runs (12 atoms): from 10 s (75 k-points, light settings) to 40 s (36 k-points, spin-polarised) on 4 vCPUs (AMD EPYC), summing to 72 s.", "r²SCAN relaxation, 2 runs (12 atoms): 10 s (240 k-points, 4 steps) and 13 s (100 k-points, 5 steps) on 16 vCPUs.", "r²SCAN single point with band energies (12 atoms, 144 k-points, bands at 68 k-points): 13 s on 16 vCPUs (AMD EPYC).", "Together these used 15 vCPU-minutes."]}}